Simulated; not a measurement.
{"formula": "Ca4La2As3O2", "space_group": "I4/mmm", "property": "orbital make-up of the electronic states", "method": {"name": "r²SCAN, with Löwdin's projections of the states", "program": "our DFT code", "known_error": "In our tests on 61 crystals, our DFT code and VASP agreed within 0.05 eV on a centre and 1 point on a share nine times in ten, but another choice of orbitals often changes a share by 10 to 60% of itself, and typically moves a centre by 0.1 eV, or by 0.3 for an early metal's d and 0.7 for a metal's p."}, "notes": ["Our DFT code projects the states on free atoms' orbitals, made orthogonal by Löwdin's method, and our own script averages over energy, so counts and shares are approximate.", "A shell's centre is the mean energy of the middle 80% of its filled states, over all its element's atoms, and its marks are the means around their 10% and 90% points. Its count includes its share of the bonds, so a formally empty shell has one too.", "What a shell has below the lowest energy that is counted, as in the 2s bands of N, O and F, is left out, so its count can be short.", "Energies are from the Fermi level, and states are counted down to −12 eV, or −17 for As 4s. A shell may have gaps between its marks, so its centre is a mean and needn't be a level. Weight in a distant band can pull a mark far out, and the centre too.", "Densities of states are of both spins, and are converged to about 5%, except beside narrow peaks and in dips. Those at the Fermi level are averaged over about 0.1 eV, so beside a steep edge they take in its tail.", "The rest of the states lies in shells that aren't named, such as most elements' outer s, or in no orbital, as between the atoms. Most metals' empty p shells aren't projected on, so their neighbours' counts and shares take in part of that weight.", "The empty d shell of Ca is projected on for the shares, and not for the counts.", "The d shells of Ca and La are wide enough to take in part of the neighbours' states, so their weight in the filled states and at the Fermi level can be too high.", "The f shell of La is empty in the free atom, so its count is mixed in from other states, and its weight in the filled states and at the Fermi level depends much on the projection."], "structure": {"cell": {"a": 4.562, "c": 24.432}, "sites": [["Ca", "8g", 0, 0.5, 0.0792], ["La", "4e", 0, 0, 0.3048], ["As", "2a", 0, 0, 0], ["As", "4e", 0, 0, 0.1743], ["O", "4e", 0, 0, 0.4021]], "relaxed_in": "r²SCAN", "starting_structure": "a calculated one from the Alexandria database"}, "values": {"filled_shells": {"La 5d": {"electrons_per_atom": 1.9, "centre_eV": -3.02, "lower_mark_eV": -7.9, "upper_mark_eV": -0.2}, "La 4f": {"electrons_per_atom": 0.2, "centre_eV": -2.95, "lower_mark_eV": -5.6, "upper_mark_eV": -0.7}, "As 4s": {"electrons_per_atom": 1.7, "centre_eV": -10.9, "lower_mark_eV": -11.2, "upper_mark_eV": -10.7}, "As 4p": {"electrons_per_atom": 4.5, "centre_eV": -2.82, "lower_mark_eV": -3.7, "upper_mark_eV": -2.2}, "O 2p": {"electrons_per_atom": 5.2, "centre_eV": -5.12, "lower_mark_eV": -5.7, "upper_mark_eV": -4.3}}, "states_at_the_fermi_level_per_eV_per_atom": 0.29, "mean_states_per_eV_per_atom_in_ranges_from_the_fermi_level": {"−1.5 to 0 eV": 0.061, "−0.3 to 0 eV": 0.23, "0 to 0.3 eV": 0.32, "0 to 1.5 eV": 0.61}, "shares_at_the_fermi_level_percent": {"La 5d": 76, "La 4f": 7, "Ca 3d": 7, "As 4p": 3, "O 2p": 3, "the rest": 5}, "states_at_the_fermi_level_per_eV_per_atom_of_its_element": {"Ca 3d": 0.052, "La 5d": 1.21, "La 4f": 0.11, "As 4s": 0.001, "As 4p": 0.037, "O 2p": 0.041}}, "ground_state": {"method": "r²SCAN", "program": "our DFT code", "energy_above_hull_meV_per_atom": 28, "magnetic_order": "none"}, "notes_on_the_results": {"notes": ["Within 1.5 eV of the Fermi level the density of states, per eV and atom and averaged over about 0.1 eV, is highest (1.78) at the upper end of that range. Unaveraged, it is under 0.002, as in a gap or a very light band, from about −1.58 to −1.08 eV."]}, "run_times": {"this_property": ["Our DFT code, r²SCAN single point with density of states, 2 runs (11 atoms, 8×8×8 k-mesh, 15×15×15 k-mesh for the density of states): 38 s each on 16 vCPUs (AMD EPYC).", "Of these, the runs added for the analysis of the shells (methods run: r²SCAN) used 10 vCPU-minutes.", "Of these, the runs added for the analysis of the Fermi level (methods run: r²SCAN) used 10 vCPU-minutes.", "A calculation may also rest on runs that weren't added for it."]}}